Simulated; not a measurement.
{"material": "amorphous SiO₂/largely crystalline HfO₂ with an oxide layer of 50% Ta and 50% Tl", "family": "dipole layers between amorphous silica and largely crystalline hafnia", "design": {"dopant": "Tl", "codopant": "Ta", "share": 50}, "added_cations_1e14_per_cm2": {"Ta": 3.63, "Tl": 3.63}, "method": "Learned potentials made this structure. NEP89 quenched the two films, and PET-MAD relaxed them, and then, with every mass set to 25 u, melted the middle of the stack at 5000 K, held it at 3200 K for 4.5 ps, cooled it to 1400 K in 9 ps and then to 100 K, and relaxed it. r²SCAN at 500 eV (PAW, Γ point, dipole correction) then relaxed it for up to 12 steps, towards 0.12 eV/Å. Atoms tagged 0 stayed where the potentials put them, and those tagged 2 moved as one body. The undoped stacks' and crystalline oxides' values were calculated beforehand in the DFT code, with the same PAW files. A threshold shift is the vacuum step of a blank, which is the same stack with a layer of HfO₂, less this stack's.", "check_against_measurements": "This method missed its check: for six elements, differences between mean shifts were 0.32 V off, where 0.25 was allowed and predicting no change gives 0.44. That supports a large change's direction, and not its size. The other quantities are unchecked. No measured shift was compared for Tl.", "limits": "There is no silicon channel, gate metal or fixed charge, and the layer was put at the interface by hand. The potentials have no explicit long-range electrostatics. PET-MAD's energies favour large dipoles more than r²SCAN's do, so it probably exaggerates differences between layers. The slab's free faces can set its gap. The melt's height is fixed by an assumed volume for each oxide, which the added thickness mostly repeats.", "note": "This is one small glass. Its step scatters from glass to glass by 0.6 to 1.2 V, depending on the layer, so only the mean of many is a prediction. A state's shares are as the DFT code divides it among the atoms, and another division would give other shares.", "zero_of_the_shifts": "The blank only adds HfO₂ to HfO₂, which should shift nothing, yet its vacuum step lies 0.26 ± 0.05 V from that of the stack with no layer, for an unknown cause. So the zero of these shifts is unsure by about that much, and those from the blank were mostly more negative than the measured ones.", "threshold_shift_of_all_cells_V": {"mean": -0.627, "standard_error": 0.073, "cells": 128, "mean_from_the_stack_with_no_layer": -0.362}, "r2SCAN": {"vacuum_step_hafnia_less_silica_eV": -0.951, "slab_gap_eV": 3.711, "highest_filled_state_shares": {"O": 0.95, "Si": 0.0, "Hf": 0.05, "Tl": 0.0, "Ta": 0.0}, "lowest_empty_state_shares": {"O": 0.35, "Si": 0.01, "Hf": 0.13, "Tl": 0.35, "Ta": 0.15}, "threshold_shift_V": -0.724, "largest_force_left_eV_per_angstrom": 0.096, "dopants": {"Ta": {"effective_coordination_number": 5.52, "oxygen_bond_angstrom": 1.955, "share_of_its_oxygens_on_Si": 0.29, "share_of_its_oxygens_on_Hf": 0.47}, "Tl": {"effective_coordination_number": 3.29, "oxygen_bond_angstrom": 2.682, "share_of_its_oxygens_on_Si": 0.43, "share_of_its_oxygens_on_Hf": 0.43}}, "Si_O_Si_bridges": 44, "oxygens_on_one_Si": 8, "O_O_bonds": 0}, "structure_from_the_learned_potentials": {"cell_angstrom": [10.5, 10.5, 30.0], "elements": "O O O Si O O O Si Si Si O O O O Si O O O O O O O O O O Si Si O O O Si Si O Si O O Si O O O Si Si Si O Si O O Si O O O O O O O O Si O Si O O Si Si O Si O Si Si O Si O O O Hf O O Hf O O Hf O O O Hf O O Hf Hf Hf O O Hf Hf O O O Hf Hf O O O O O O O Hf O Hf Hf Hf O O O O O O O Hf O O Hf O O Hf O Hf O O O Hf Hf O Hf O O O O O O O O Hf Hf O O O O O O O O O Tl O Ta O O Ta Tl Tl O Tl Ta Ta", "tags": "10011101101011011000001010011010111000100000101001110010001011000011011122122111111212222111221121222212211112121222111122112111111121211222212111111111111111111111", "positions_angstrom": [[8.244, 10.137, 12.166], [8.244, 7.063, 5.473], [1.873, 1.411, 7.292], [1.924, 3.753, 11.749], [1.674, 5.296, 12.373], [2.652, 6.295, 10.353], [1.326, 9.439, 7.561], [5.369, 7.124, 12.836], [10.059, 2.766, 9.919], [7.905, 9.722, 8.768], [7.714, 4.162, 12.094], [9.821, 8.393, 6.751], [6.182, 8.366, 12.163], [10.185, 9.629, 20.275], [4.308, 3.884, 6.681], [0.441, 10.389, 11.882], [5.754, 3.595, 10.385], [9.495, 9.501, 9.098], [7.973, 9.884, 5.558], [5.726, 4.216, 5.958], [7.394, 2.097, 5.825], [3.8, 10.243, 7.786], [9.471, 1.494, 13.514], [7.485, 3.846, 7.875], [7.334, 5.658, 9.811], [7.238, 3.66, 6.262], [0.405, 1.994, 7.042], [0.949, 3.223, 10.576], [5.772, 5.81, 11.975], [1.698, 5.361, 8.028], [4.38, 0.372, 12.996], [2.68, 9.256, 8.409], [3.346, 3.75, 10.966], [1.803, 9.568, 11.544], [9.31, 1.694, 10.87], [7.784, 0.582, 7.888], [1.443, 4.853, 6.498], [3.001, 4.612, 5.987], [1.594, 2.849, 13.034], [8.394, 4.509, 5.483], [8.338, 4.94, 8.732], [3.43, 1.327, 7.682], [1.965, 6.646, 8.967], [0.536, 7.417, 9.024], [6.756, 9.778, 11.615], [4.382, 4.26, 8.285], [9.345, 4.196, 9.74], [0.031, 8.687, 8.154], [7.431, 8.528, 7.73], [2.281, 9.624, 9.982], [3.061, 10.066, 12.444], [7.384, 3.782, 18.786], [0.649, 3.451, 6.405], [0.347, 5.81, 5.694], [6.921, 9.706, 10.012], [4.195, 2.248, 6.594], [9.213, 5.822, 6.009], [9.158, 5.789, 7.636], [6.661, 4.78, 11.058], [9.852, 1.128, 6.161], [5.617, 0.399, 11.929], [9.883, 1.079, 15.054], [8.248, 0.815, 6.334], [3.086, 7.684, 8.349], [8.273, 8.459, 6.314], [10.147, 2.132, 8.437], [2.41, 6.679, 11.896], [4.3, 3.378, 9.688], [3.798, 1.894, 9.154], [9.512, 0.67, 12.114], [1.462, 8.007, 11.975], [3.907, 1.854, 13.384], [9.312, 0.885, 22.251], [5.389, 9.721, 22.952], [10.273, 5.739, 20.499], [4.115, 2.579, 24.15], [5.588, 6.042, 22.639], [9.057, 10.238, 15.422], [9.733, 7.724, 21.888], [3.44, 4.418, 20.121], [8.028, 6.098, 19.208], [1.652, 3.105, 16.481], [3.771, 6.325, 16.202], [3.008, 7.604, 23.896], [2.769, 2.58, 20.286], [1.22, 4.255, 22.456], [5.482, 2.508, 22.609], [7.942, 0.842, 23.787], [0.551, 6.251, 22.439], [5.677, 7.158, 14.42], [1.944, 0.797, 18.512], [6.814, 10.382, 20.224], [2.768, 4.258, 23.759], [3.569, 9.559, 24.344], [9.109, 3.681, 21.933], [7.414, 6.667, 21.618], [0.15, 2.453, 22.716], [0.41, 2.071, 17.926], [6.188, 7.99, 23.441], [7.037, 5.829, 24.137], [3.974, 4.162, 22.114], [6.503, 4.227, 22.232], [3.927, 8.964, 16.476], [8.902, 9.363, 23.75], [1.314, 8.199, 22.986], [6.058, 2.31, 18.412], [2.229, 7.799, 18.534], [8.097, 10.38, 17.219], [9.095, 4.147, 19.865], [8.163, 7.463, 23.311], [6.466, 9.143, 16.463], [9.311, 2.512, 24.269], [4.849, 3.995, 18.618], [1.637, 2.588, 24.321], [1.739, 6.013, 24.2], [1.292, 0.596, 22.781], [5.47, 1.855, 20.332], [8.648, 7.776, 20.103], [6.479, 6.027, 16.814], [4.955, 5.948, 20.462], [10.4, 9.692, 22.188], [4.042, 7.632, 22.238], [0.995, 6.036, 16.341], [3.536, 0.772, 19.978], [6.326, 10.399, 24.527], [6.178, 5.634, 18.772], [10.244, 4.484, 18.185], [5.043, 9.504, 20.581], [4.727, 0.581, 18.275], [3.72, 7.793, 20.024], [0.989, 9.459, 18.837], [10.165, 7.762, 18.567], [8.074, 4.155, 23.634], [3.692, 1.432, 15.913], [6.605, 0.78, 22.223], [2.289, 6.197, 20.561], [7.672, 9.091, 18.816], [6.836, 2.594, 24.117], [9.467, 5.888, 23.647], [3.992, 0.782, 22.273], [4.193, 5.87, 24.158], [0.87, 6.176, 18.819], [2.868, 0.978, 23.92], [10.214, 2.482, 19.739], [5.043, 7.41, 18.418], [7.729, 9.166, 21.408], [2.491, 9.528, 20.341], [6.539, 1.266, 16.588], [3.738, 7.129, 12.687], [1.036, 0.981, 14.992], [3.169, 4.117, 14.805], [7.665, 1.134, 18.864], [9.272, 5.865, 12.617], [2.471, 4.897, 18.328], [2.472, 4.976, 16.407], [4.994, 10.228, 14.344], [9.546, 2.165, 16.248], [2.459, 2.331, 14.714], [1.649, 8.522, 15.399], [6.28, 3.285, 13.994], [10.114, 0.142, 17.792], [9.014, 4.814, 16.12], [4.933, 0.056, 16.272], [5.341, 7.462, 16.348]]}, "structure_after_r2SCAN": {"cell_angstrom": [10.5, 10.5, 30.0], "elements": "O O O Si O O O Si Si Si O O O O Si O O O O O O O O O O Si Si O O O Si Si O Si O O Si O O O Si Si Si O Si O O Si O O O O O O O O Si O Si O O Si Si O Si O Si Si O Si O O O Hf O O Hf O O Hf O O O Hf O O Hf Hf Hf O O Hf Hf O O O Hf Hf O O O O O O O Hf O Hf Hf Hf O O O O O O O Hf O O Hf O O Hf O Hf O O O Hf Hf O Hf O O O O O O O O Hf Hf O O O O O O O O O Tl O Ta O O Ta Tl Tl O Tl Ta Ta", "tags": "10011101101011011000001010011010111000100000101001110010001011000011011122122111111212222111221121222212211112121222111122112111111121211222212111111111111111111111", "positions_angstrom": [[8.298, 10.046, 12.109], [8.244, 7.063, 5.473], [1.873, 1.411, 7.292], [1.974, 3.701, 11.754], [1.724, 5.238, 12.398], [2.646, 6.265, 10.348], [1.326, 9.439, 7.561], [5.397, 7.011, 12.76], [10.069, 2.761, 9.925], [7.905, 9.722, 8.768], [7.702, 4.22, 12.101], [9.821, 8.393, 6.751], [6.25, 8.235, 12.103], [10.55, 9.264, 20.111], [4.308, 3.884, 6.681], [0.476, 10.331, 11.82], [5.808, 3.518, 10.33], [9.495, 9.501, 9.098], [7.973, 9.884, 5.558], [5.726, 4.216, 5.958], [7.394, 2.097, 5.825], [3.8, 10.243, 7.786], [9.558, 1.376, 13.485], [7.485, 3.846, 7.875], [7.332, 5.655, 9.792], [7.238, 3.66, 6.262], [0.405, 1.994, 7.042], [0.955, 3.219, 10.594], [5.639, 5.731, 11.811], [1.698, 5.361, 8.028], [4.486, 0.198, 12.909], [2.68, 9.256, 8.409], [3.383, 3.737, 10.951], [1.832, 9.504, 11.53], [9.325, 1.669, 10.863], [7.784, 0.582, 7.888], [1.443, 4.853, 6.498], [3.001, 4.612, 5.987], [1.719, 2.736, 13.007], [8.394, 4.509, 5.483], [8.338, 4.94, 8.732], [3.43, 1.327, 7.682], [1.965, 6.646, 8.967], [0.536, 7.417, 9.024], [6.813, 9.657, 11.58], [4.382, 4.26, 8.285], [9.342, 4.184, 9.737], [0.031, 8.687, 8.154], [7.431, 8.528, 7.73], [2.299, 9.606, 9.975], [3.11, 9.957, 12.417], [7.705, 3.408, 18.697], [0.649, 3.451, 6.405], [0.347, 5.81, 5.694], [6.924, 9.614, 9.984], [4.195, 2.248, 6.594], [9.213, 5.822, 6.009], [9.158, 5.789, 7.636], [6.654, 4.743, 11.012], [9.852, 1.128, 6.161], [5.672, 0.277, 11.815], [10.087, 0.799, 14.93], [8.248, 0.815, 6.334], [3.086, 7.684, 8.349], [8.273, 8.459, 6.314], [10.147, 2.132, 8.437], [2.435, 6.624, 11.9], [4.329, 3.36, 9.678], [3.798, 1.894, 9.154], [9.551, 0.598, 12.062], [1.48, 7.948, 11.965], [4.081, 1.694, 13.284], [9.728, 0.475, 22.081], [5.804, 9.312, 22.782], [10.623, 5.332, 20.354], [4.53, 2.169, 23.98], [6.003, 5.632, 22.469], [9.326, 9.907, 15.222], [10.143, 7.33, 21.708], [3.817, 4.035, 19.977], [8.387, 5.732, 18.99], [1.882, 2.807, 16.346], [4.074, 6.026, 16.128], [3.424, 7.195, 23.726], [3.135, 2.199, 20.168], [1.636, 3.845, 22.287], [5.897, 2.099, 22.439], [8.358, 0.432, 23.618], [0.966, 5.841, 22.269], [5.85, 6.9, 14.298], [2.265, 0.431, 18.392], [7.202, 9.992, 20.06], [3.184, 3.848, 23.589], [3.985, 9.15, 24.175], [9.519, 3.266, 21.772], [7.838, 6.238, 21.445], [0.565, 2.043, 22.546], [0.727, 1.67, 17.795], [6.603, 7.58, 23.271], [7.452, 5.42, 23.967], [4.39, 3.752, 21.944], [6.918, 3.818, 22.062], [4.229, 8.652, 16.357], [9.318, 8.953, 23.58], [1.729, 7.79, 22.817], [6.392, 1.942, 18.255], [2.595, 7.404, 18.419], [8.419, 10.026, 17.048], [9.439, 3.762, 19.726], [8.579, 7.054, 23.141], [6.758, 8.83, 16.292], [9.726, 2.102, 24.099], [5.19, 3.618, 18.428], [2.053, 2.178, 24.152], [2.154, 5.603, 24.03], [1.708, 0.186, 22.611], [5.851, 1.45, 20.174], [9.015, 7.379, 19.945], [6.792, 5.687, 16.617], [5.342, 5.547, 20.283], [10.815, 9.282, 22.018], [4.457, 7.222, 22.068], [1.304, 5.727, 16.256], [3.886, 0.397, 19.84], [6.741, 9.989, 24.357], [6.542, 5.246, 18.586], [10.577, 4.1, 18.054], [5.426, 9.114, 20.392], [5.017, 0.266, 18.106], [4.089, 7.421, 19.888], [1.344, 9.073, 18.682], [10.535, 7.373, 18.439], [8.49, 3.746, 23.465], [3.868, 1.082, 15.778], [7.021, 0.371, 22.053], [2.655, 5.799, 20.451], [8.056, 8.719, 18.641], [7.251, 2.184, 23.948], [9.882, 5.478, 23.477], [4.407, 0.373, 22.104], [4.609, 5.46, 23.988], [1.219, 5.791, 18.699], [3.283, 0.568, 23.75], [10.54, 2.078, 19.588], [5.408, 7.062, 18.28], [8.088, 8.747, 21.243], [2.857, 9.148, 20.197], [6.805, 0.941, 16.406], [3.753, 7.094, 12.712], [1.226, 0.714, 14.805], [3.46, 3.833, 14.708], [8.004, 0.76, 18.667], [9.229, 5.97, 12.632], [2.815, 4.511, 18.21], [2.796, 4.682, 16.304], [5.147, 9.957, 14.181], [9.761, 1.783, 16.207], [2.651, 2.075, 14.614], [1.974, 8.198, 15.252], [6.363, 3.25, 14.03], [10.465, -0.283, 17.599], [9.43, 4.485, 15.975], [5.187, -0.229, 16.115], [5.657, 7.164, 16.255]]}, "run_times": ["melt and quench of 2 cells with the learned potential PET-MAD, 64 runs (164 atoms): 2,117 to 5,622 s each on 4 vCPUs (AMD EPYC, Intel Xeon).", "r²SCAN relaxation, 128 runs (164 atoms): 115 to 777 s each on 16 vCPUs (AMD EPYC, Intel Xeon).", "HSE06 single point, 4 runs (164 atoms): 643 to 810 s each on 16 vCPUs (AMD EPYC)."]}